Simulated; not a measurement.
{"formula": "CsPb2NpO6", "space_group": "R3", "property": "band gap", "method": {"name": "HSE06, without phonons or spin–orbit coupling, but for the values that name the coupling", "program": "dft", "known_error": "In our three tests on gaps that end in an empty f level, HSE06 without spin–orbit coupling lay 0 to 1.1 eV above the measured optical gap."}, "notes": ["HSE06's band edges were sought on its k-mesh, at points where the ground state's bands lie at or near their edges, and where its own levels pointed to a narrower gap. So a place that symmetry doesn't fix is usually taken from those bands, and is only rough.", "The change that spin–orbit coupling makes to the gap is from HSE06 made self-consistent with it.", "Coordinates of k are in the reciprocal axes of the conventional cell.", "The remaining notes are on the crystal's structure and ground state.", "The ground state's two gaps alone don't show whether spin–orbit coupling has inverted the bands."], "structure": {"cell": {"a": 6.145, "c": 18.671}, "sites": [["Cs", "3a", 0, 0, 0], ["Pb", "3a", 0, 0, 0.2183], ["Pb", "3a", 0, 0, 0.7674], ["Np", "3a", 0, 0, 0.5575], ["O", "9b", 0.0195, 0.4533, 0.1658], ["O", "9b", 0.1443, 0.7848, 0.2864]], "relaxed_in": "r²SCAN", "starting_structure": "a calculated one from the Alexandria database"}, "values": {"band_gap_eV": 2.35, "gap_type": "indirect, but nearly direct", "valence_top_at": "near k = (0, 0.36, 0.38)", "conduction_bottom_at": "zone-boundary point k = (0, 0.5, 1)", "least_direct_gap_eV": 2.38, "least_direct_gap_at": "near k = (0, 0.36, 0.38)", "band_gap_with_spin_orbit_eV": 1.98, "gap_type_with_spin_orbit": "indirect", "least_direct_gap_with_spin_orbit_eV": 2.03}, "ground_state": {"method": "r²SCAN", "program": "dft", "energy_above_hull_meV_per_atom": 119, "band_gap_eV": 0.92, "band_gap_with_spin_orbit_eV": 0.64, "magnetic_order": "none"}, "notes_on_the_results": {"notes": ["At their nearest, the two edges' k-points lie 0.27 Å⁻¹ apart."]}, "run_times": {"this_property": ["HSE06 single point with band energies (10 atoms, 81 k-points, bands at 5 k-points): 13 min on 16 vCPUs (Intel Xeon).", "HSE06+SOC single point with band energies (10 atoms, 81 k-points, bands at 4 k-points): 66 min on 16 vCPUs (Intel Xeon).", "Together these used 21 vCPU-hours."]}}